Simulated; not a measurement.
{"formula": "CeCoSnH2", "space_group": "P6_3/mmc", "property": "electric field gradients and quadrupole couplings", "method": {"name": "r²SCAN", "program": "dft", "known_error": "In our tests on 74 crystals, none a known magnet or with a U, 83 quadrupole couplings lay typically 10% from the measured ones, but small ones can be far off, and in four salts with nearly degenerate d orbitals Fe's Mössbauer splittings were mostly 1.6 to 3 times too large."}, "notes": ["The gradients are for atoms at rest. Vzz is the tensor's principal value of largest size. A coupling is the size of eQVzz/h, for the isotope's tabulated quadrupole moment Q (Stone, IAEA, INDC(NDS)-0833, 2021).", "Spin–orbit coupling is left out, which can move the gradients at and beside Ce and Sn. In our tests it moved some heavy elements' by next to nothing, and Bi's in Bi₂Se₃ by over half.", "The gradients are those of the magnetic state, whose order, uneven filling of the orbitals or slight distortion can give a site a gradient or an asymmetry that the structure's symmetry forbids. Where it makes a site's atoms differ, the largest is given. An NQR line leaves out the hyperfine field of that order, which would split it.", "Our tests had no ²H.", "The remaining notes are on the crystal's structure and ground state.", "r²SCAN leaves the 4f electron of trivalent Ce at the Fermi level, which can make an insulator a metal. A partly filled 4f shell has several states in r²SCAN, and a calculation can end in one that is up to 0.1 eV per atom above the lowest.", "r²SCAN can give a metal moments that are too large, or that the real one lacks, and can choose the wrong order.", "r²SCAN puts the magnetic metals Cr, Fe and Co too low in energy beside many of their compounds, so this crystal's energy above the hull may be too high."], "caution": "Some of these results are doubtful; see the notes after them.", "values": {"sites": {"Ce": {"Vzz_1e21_V_per_m2": null}, "Co": {"Vzz_1e21_V_per_m2": 0.33, "asymmetry": 0.91, "Vzz_axis": "along c (towards a neighbouring H)", "isotope": "59Co", "quadrupole_coupling_size_MHz": 3.37, "highest_NQR_line_MHz": 0.658}, "Sn": {"Vzz_1e21_V_per_m2": 24.5, "asymmetry": 0.01}, "H": {"Vzz_1e21_V_per_m2": 0.75, "asymmetry": 0.01, "isotope": "2H", "quadrupole_coupling_size_MHz": 0.052, "highest_NQR_line_MHz": 0.039}}}, "structure": {"cell": {"a": 4.354, "c": 8.576}, "sites": [["Ce", "2a", 0, 0, 0], ["Co", "2c", "1/3", "2/3", 0.25], ["Sn", "2d", "1/3", "2/3", 0.75], ["H", "4f", "1/3", "2/3", 0.0654]], "relaxed_in": "r²SCAN", "starting_structure": "a calculated one, made by putting other elements into a structure from the Materials Project or the Crystallography Open Database and relaxing it with the learned potential PET-OMat"}, "ground_state": {"method": "r²SCAN", "program": "dft", "energy_above_hull_meV_per_atom": 46, "magnetic_order": "antiferromagnetic"}, "notes_on_the_results": {"notes": ["In 10²¹ V/m², Vzz comes out as −5.02 (asymmetry 0.34) at Ce. That isn't given as a value, since the f shell may be partly filled, and this calculation can't be relied on for which of its orbitals are filled.", "At Co, a coarser mesh of k-points changes the gradient by 10%.", "By Löwdin's projections, Co's d orbitals hold 7.98 electrons, and dxy + dx²−y² − (dxz + dyz)/2 − dz² is +0.24, with z along the axis of Vzz. These counts move charge from anions to cations, so they compare only between sites with like neighbours, and to about 0.03 electron. A positive imbalance makes Vzz more positive, but uneven p orbitals, which aren't counted, often outweigh it.", "At Sn and H, a coarser mesh of k-points may change the gradient by up to a quarter, or by 0.04 × 10²¹ V/m² where it is small.", "Where the asymmetry is near 1, Vzz's sign and axis say little.", "The remaining notes are on the crystal's structure and ground state.", "In its magnetic order, a distortion strains the crystal by up to 0.4% and shifts atoms by up to 0.02 Å, which is averaged out in the structure that is given."]}, "run_times": {"this_property": ["r²SCAN single point with electric field gradients, 2 runs (20 atoms, spin-polarised): 1.8 min (320 k-points) and 3.6 min (660 k-points) on 16 vCPUs (Intel Xeon).", "r²SCAN single point (20 atoms, 432 k-points, spin-polarised): 2.7 min on 16 vCPUs (Intel Xeon).", "Together these used 2.2 vCPU-hours."]}}